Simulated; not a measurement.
{"formula": "Ti2GaN", "space_group": "P6_3/mmc", "property": "a calculation that gave no result", "of": {"calculation": "a search for hops in a learned potential", "settings": {"ion": "N", "by": "interstitial"}}, "method": {"name": "a search for hops in a learned potential, for the crystal as relaxed in r²SCAN", "program": "UPET 0.3.1, and the DFT code"}, "structure": {"cell": {"a": 2.998, "c": 13.253}, "sites": [["Ti", "4f", "1/3", "2/3", 0.5869], ["Ga", "2c", "1/3", "2/3", 0.25], ["N", "2a", 0, 0, 0]], "relaxed_in": "r²SCAN", "starting_structure": "a calculated one from the Materials Project"}, "ground_state": {"method": "r²SCAN", "program": "dft", "energy_above_hull_meV_per_atom": 0, "magnetic_order": "none"}, "notes_on_the_results": {"notes": ["No barrier is given for interstitial N, since the search in the learned potential failed to reach the saddle of a hop that may decide the barrier, and a second search, in PET-OMat, gave no sound path either. So DFT had no sound path to calculate. The search ran in the learned potential PET-MAD, in a supercell of 72 atoms that repeats every 9.0 Å, with the crystal's lattice held. The interstitial and its saddles were then relaxed again in a cell of 288 atoms (16.0 Å), whose energies are given. The interstitial can rest in several forms. Form A is at (0.67, 0.33, 0.25), with 2 Ti at 1.96 Å and 3 Ga at 2.01 Å. Form B, which is 0.26 eV higher, is at (0.33, 0.67, 0.15), with 1 Ga at 1.79 Å and 3 Ti at 1.89 to 1.94 Å. Form C, which is 0.57 eV higher, is at (0.00, 0.00, 0.18), with 3 Ti at 2.05 Å and 3 Ga at 2.09 Å. Energies are counted from the interstitial's lowest form. The interstitial's lowest hops are one from form B to form C, of 1.72 Å, with its saddle at 1.18 eV; one from form A to form C, of 1.98 Å, at 1.55 eV; one from form C to form C, of 1.96 Å along c, at 1.72 eV; one from form B to form C, in which 2 atoms move together, by 2.63 and 2.33 Å, at 3.20 eV; one from form B to form B, in which 2 atoms move together, by 2.63 and 2.63 Å, at 3.20 eV. Of 23 candidate hops, 19 were followed to a saddle, and 12 of those proved to be several hops in a row. As the potential relaxes them, without DFT, the hops that it followed to a saddle cross the crystal in the ab plane at 1.18 eV, which is at best an upper limit. That figure doesn't count as a value. Halfway along, and roughly relaxed by the potential in the smaller cell, one hop whose saddle wasn't reached lies at 1.28 eV. The search broke down there, so that is no result. Its band had its highest image at 9.40 eV when given up, which is no result either. The search was then repeated with PET-OMat as the potential. As the potential relaxes them, without DFT, the hops that it followed to a saddle cross the crystal in the ab plane at 1.20 eV, which is at best an upper limit. That figure doesn't count as a value. Halfway along, and roughly relaxed by the potential in the smaller cell, one hop whose saddle wasn't reached lies at 0.44 eV (though its saddle is probably over 0.78). The search broke down there, so that is no result. Its band had its highest image at 19.03 eV when given up, which is no result either. Every barrier, place, length and energy here, but the perfect crystal's, comes from structures that the learned potential relaxed and DFT didn't. Fixed settings of the search for hops, unless a run says otherwise: BFGS relaxes the defect's forms to 0.015 eV/Å or for 150 steps, whichever comes first. A band starts with 5 to 9 images between its ends, and has springs of 1 eV/Å² and the improved tangent. FIRE moves it to 0.3 eV/Å or for 25 steps, and then, with its top image climbing and looser limits for the others, to 0.04 eV/Å or for 80 steps. A band that passes a resting place is split there. A top image that hasn't settled is then moved on its own, by BFGS. A hop is given up if its ends relax to other places, if over 0.12 eV/Å is left on its top image, or if an atom jumps over 2.2 Å between images. In a larger cell BFGS relaxes each form and saddle to 0.01 eV/Å or for 110 steps, with a saddle kept from moving along its band. Any band still running 120 minutes into the search is stopped, and so is any relaxation at 180 minutes. Within one search, any second potential only recalculates the energies, with no atom moved, and its figures aren't given here."]}, "run_times": {"this_calculation": ["The learned potential PET-MAD, relaxations and nudged elastic bands for an interstitial's hops (73 atoms, at least 19 paths, minima and saddles relaxed again with 289 atoms): 57 min on 16 vCPUs (AMD EPYC).", "The learned potential PET-OMat, relaxations and nudged elastic bands for an interstitial's hops (73 atoms, at least 18 paths, minima and saddles relaxed again with 289 atoms): 52 min on 16 vCPUs (AMD EPYC).", "Together these used 29 vCPU-hours."]}}